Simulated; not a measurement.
{"formula": "HfW2O8", "space_group": "P-3m1", "property": "band gap under pressure", "method": {"name": "r²SCAN+rVV10, from cells of slightly less and more volume with the shape and atoms relaxed, at 0 K", "program": "dft", "known_error": "In our tests of r²SCAN on nine mostly stiff crystals without moments, the gap's dE/d ln V was on average 1.0 eV from the measured one and its dE/dP 7 meV per GPa, though a soft crystal's error per GPa can be many times that."}, "notes": ["Its molecules, chains or layers are only weakly bound to one another, so the modulus, and any slope per GPa, is rough.", "The slopes leave out spin–orbit coupling, which can change them.", "The remaining notes are on the crystal's structure and ground state.", "In a wide-gap oxide of Ti, V, Nb, Ta, Mo or W, the gap in r²SCAN+rVV10 is typically 0 to 15% below the measured edge of absorption, by our tests.", "With spin–orbit coupling a gap in r²SCAN+rVV10 is usually too narrow, so it needn't be nearer the real one than the gap without."], "caution": "Some of these results are doubtful; see the notes after them.", "structure": {"cell": {"a": 5.896, "c": 5.618}, "sites": [["Hf", "1a", 0, 0, 0], ["W", "2d", "1/3", "2/3", 0.3063], ["O", "2d", "1/3", "2/3", 0.6127], ["O", "6i", 0.1665, 0.8335, 0.2066]], "relaxed_in": "r²SCAN+rVV10", "starting_structure": "a calculated one from the Open Quantum Materials Database"}, "values": {"gap_slope_with_pressure_meV_per_GPa": -22.2, "gap_slope_with_log_volume_eV": 0.17, "least_direct_gap_slope_with_log_volume_eV": -0.2, "hydrostatic_bulk_modulus_GPa": 7.8}, "measured": ["Measured on HfW2O8 (α, P213): bulk modulus 69 GPa (298 K)."], "ground_state": {"method": "r²SCAN+rVV10", "program": "dft", "energy_above_hull_meV_per_atom": 77, "band_gap_eV": 4.25, "band_gap_with_spin_orbit_eV": 4.09, "magnetic_order": "none"}, "notes_on_the_results": {"notes": ["With 2% less and more volume (steps of 0.02 in ln V), and the shape and atoms relaxed, the pressure changes by +0.12 and −0.19 GPa, which is a bulk modulus of 7.8 GPa. Each 1% of volume changes a by −0.12% and c by 1.25%.", "The r²SCAN+rVV10 gap changes by −4 meV when squeezed and by +3 meV when stretched, so dE/d ln V is 0.17 eV and dE/dP is −22.2 meV per GPa.", "The least direct gap changes by +4 meV when squeezed and by −4 meV when stretched, so its dE/d ln V is −0.20 eV and its dE/dP is 25.7 meV per GPa.", "Its elastic constants didn't settle whether the structure is mechanically stable, and these results are for it with its symmetry kept.", "A slope of under 1 eV in the volume is within the method's error, so even its sign is unsure."]}, "run_times": {"this_property": ["r²SCAN+rVV10 relaxation in a fixed cell, 5 runs (11 atoms, 336 k-points): from 7 s (1 step) to 16 s (5 steps) on 16 vCPUs (AMD EPYC), summing to 58 s.", "r²SCAN+rVV10 single point with band energies, 3 runs (11 atoms, bands at 52 k-points): from 11 s (80 k-points) to 12 s (4×4×4 k-mesh) on 4 vCPUs (AMD EPYC), summing to 34 s.", "Together these used 18 vCPU-minutes."]}}